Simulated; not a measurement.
{"formula": "La2Rh4PtSn3", "space_group": "P-4m2", "property": "relaxed structure and formation energy", "method": {"name": "r²SCAN", "program": "dft", "known_error": "On alloys and other crystals with few anions or none in our tests, it missed measured formation enthalpies by 0.05 eV per atom and volumes by 1.5% on average. Its competing phases and elements may have used any of our builds. Put on one zero, their energies agreed within 0.13 meV per atom in nine of ten, but about one magnetic run in fifty ended in another state."}, "notes": ["The values with spin–orbit coupling rest on a further run, with no atom moved. All the others leave it out.", "The hull is built from a list of measured and predicted phases of these elements, in the same method. Most of those were relaxed by a learned potential and then loosely by DFT, which in a few left the potential's cell as it was.", "In our tests the cohesive energies of 22 transition metals missed by 0.4 eV per atom on average, and a compound carries its elements' errors in proportion.", "The states at the Fermi level are averaged over about 0.1 eV.", "A label such as Rh1 counts that element's sites, in the structure's order.", "The formation energy is relative to double hcp La, fcc Rh, fcc Pt and grey Sn.", "Our list of phases has no other structure of this formula, so none was compared.", "r²SCAN puts grey tin, the reference for Sn, about 0.1 eV per atom too far below white tin, the metal (against the real difference in Mehl et al., arXiv:2010.07168). So a metal's formation energy can be about 0.1 eV too high for each Sn atom, as our fit to measured intermetallics also finds, with a wide scatter. That changes its energy above the hull only where elemental Sn is a competing phase."], "values": {"formation_energy_eV_per_atom": -0.748, "energy_above_hull_meV_per_atom": 98, "cohesive_energy_eV_per_atom": 5.26, "band_gap_eV": 0.0, "states_at_fermi_level_per_eV_per_atom": 0.59, "unenhanced_sommerfeld_coefficient_mJ_per_K2_per_mol_of_atoms": 1.39, "density_g_per_cm3": 9.74, "volume_Å3_per_atom": 21.15, "magnetic_order": "none", "formation_energy_with_spin_orbit_eV_per_atom": -0.742, "band_gap_with_spin_orbit_eV": 0.0, "states_at_fermi_level_with_spin_orbit_per_eV_per_atom": 0.6, "dimensions_of_bonding": 3, "is_polar": false, "nearest_neighbours_Å": {"Rh–Sn": 2.59, "Rh–Pt": 2.7, "La–Rh": 3.24}, "neighbours": {"La": "8 Rh (4 at 3.24 and 4 at 3.68 Å), 2 Pt at 3.42 Å and 6 Sn (2 at 3.42 and 4 at 3.44 Å)", "Rh1 and Rh2": "4 Sn at 2.60 Å, 4 Rh at 3.07 Å and 4 La at 3.68 Å", "Rh3": "3 Sn (1 at 2.59 and 2 at 2.70 Å), 2 Pt at 2.70 Å and 4 La at 3.24 Å", "Pt": "4 Rh at 2.70 Å, 4 Sn at 3.07 Å and 4 La at 3.42 Å [distorted cuboctahedron]", "Sn1": "4 Rh at 2.70 Å, 4 Pt at 3.07 Å and 4 La at 3.42 Å [distorted cuboctahedron]", "Sn2": "5 Rh (1 at 2.59 and 4 at 2.60 Å) and 4 La at 3.44 Å"}, "lowest_mixture_of_other_formulas": [{"formula": "LaRh3Sn2", "space_group": "P6mm", "share_of_atoms": 0.775, "formation_energy_eV_per_atom": -0.762, "structure_is_by_analogy": true}, {"formula": "La3RhPt2Sn3", "space_group": "P-62m", "share_of_atoms": 0.114, "formation_energy_eV_per_atom": -1.13, "structure_is_from": "OQMD"}, {"formula": "La7Pt16", "space_group": "I-42m", "share_of_atoms": 0.102, "formation_energy_eV_per_atom": -1.148, "structure_is_by_analogy": true}, {"formula": "LaPt2Sn2", "space_group": "P2_1/c", "share_of_atoms": 0.009, "formation_energy_eV_per_atom": -0.991, "structure_is_by_analogy": true}], "energy_above_that_mixture_meV_per_atom": 98}, "structure": {"cell": {"a": 4.341, "c": 11.225}, "sites": [["La", "2g", 0, 0.5, 0.2644], ["Rh", "1a", 0, 0, 0], ["Rh", "1b", 0.5, 0.5, 0], ["Rh", "2g", 0, 0.5, 0.6424], ["Pt", "1c", 0.5, 0.5, 0.5], ["Sn", "1d", 0, 0, 0.5], ["Sn", "2g", 0, 0.5, 0.8732]], "relaxed_in": "r²SCAN", "before_relaxation": {"source": "a calculated one from the Alexandria database", "space_group": "P-4m2", "cell": {"a": 4.261, "c": 11.813}, "sites": [["La", "2g", 0, 0.5, 0.2739], ["Rh", "1a", 0, 0, 0], ["Rh", "1b", 0.5, 0.5, 0], ["Rh", "2g", 0, 0.5, 0.6508], ["Pt", "1c", 0.5, 0.5, 0.5], ["Sn", "1d", 0, 0, 0.5], ["Sn", "2g", 0, 0.5, 0.8722]]}}, "notes_on_the_results": {"notes": ["DFT reaches this structure both by itself and after a learned potential has taken the relaxation's first steps. No distortion of lower symmetry was looked for, except any that an order of spins or orbitals brings, so the crystal may be unstable against one.", "No lower state came from starting with parallel or opposed spins."]}, "run_times": {"relaxation_and_ground_state": ["The learned potential PET-MAD, first guess at the structure, which DFT may not use (10 atoms): 11 s on 4 vCPUs (AMD EPYC).", "r²SCAN single point, 10 runs: from 18 s (10 atoms, 144 k-points, light settings) to 1.9 min (20 atoms, 72 k-points, spin-polarised, light settings) on 4 vCPUs (Intel Xeon), summing to 7.3 min.", "r²SCAN single point, 2 runs (20 atoms, 72 k-points, spin-polarised, light settings): 22 to 55 s each on 16 vCPUs.", "r²SCAN relaxation, 2 runs (10 atoms, 196 k-points): 11 s (6 steps) and 50 s (8 steps) on 16 vCPUs.", "r²SCAN relaxation (10 atoms, 100 k-points, 4 steps): 40 s on 4 vCPUs (Intel Xeon).", "r²SCAN single point with band energies (10 atoms, 200 k-points, bands at 121 k-points): 13 s on 16 vCPUs (AMD EPYC).", "r²SCAN single point with density of states (10 atoms, 147 k-points, 1,176-point k-mesh for the density of states): 10 s on 16 vCPUs (AMD EPYC).", "r²SCAN+SOC single point with density of states (10 atoms, 147 k-points, 1,176-point k-mesh for the density of states): 27 s on 16 vCPUs (AMD EPYC).", "Together these used 83 vCPU-minutes."]}}